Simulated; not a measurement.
{"formula": "Nb14FePt", "space_group": "P4/mmm", "property": "electric field gradients and quadrupole couplings", "method": {"name": "r²SCAN", "program": "dft", "known_error": "These runs use the DFT code's usual PAW data, as the ground state did."}, "notes": ["The gradients are for atoms at rest. Vzz is the tensor's principal value of largest size. A coupling is the size of eQVzz/h, for the isotope's tabulated quadrupole moment Q (Stone, IAEA, INDC(NDS)-0833, 2021). A site's number counts its element's sites in the structure's order.", "Spin–orbit coupling is left out, which can move the gradients at and beside Pt. In our tests it moved some heavy elements' by next to nothing, and Bi's in Bi₂Se₃ by over half.", "We haven't compared a gradient at Pt with measurement, so the known error doesn't cover it.", "The gradients are those of the magnetic state, whose order, uneven filling of the orbitals or slight distortion can give a site a gradient or an asymmetry that the structure's symmetry forbids. Where it makes a site's atoms differ, the largest is given. An NQR line leaves out the hyperfine field of that order, which would split it.", "The remaining notes are on the crystal's structure and ground state.", "r²SCAN puts the magnetic metals Cr, Fe and Co too low in energy beside many of their compounds, so one that has been made can seem unstable, most of all where that element is among its competing phases.", "r²SCAN can give a metal moments that are too large, or that the real one lacks, and can choose the wrong order."], "caution": "Some of these results are doubtful; see the notes after them.", "structure": {"cell": {"a": 6.514, "c": 6.541}, "sites": [["Nb", "1a", 0, 0, 0], ["Nb", "1c", 0.5, 0.5, 0], ["Nb", "2e", 0, 0.5, 0.5], ["Nb", "2f", 0, 0.5, 0], ["Nb", "8r", 0.2471, 0.2471, 0.2525], ["Fe", "1b", 0, 0, 0.5], ["Pt", "1d", 0.5, 0.5, 0.5]], "relaxed_in": "r²SCAN", "starting_structure": "a calculated one from the Alexandria database"}, "values": {"sites": {"Nb1": {"Vzz_1e21_V_per_m2": 6.29, "asymmetry": 0.0, "isotope": "93Nb", "quadrupole_coupling_size_MHz": 48.7, "highest_NQR_line_MHz": 8.11}, "Nb2": {"Vzz_1e21_V_per_m2": 9.77, "asymmetry": 0.0, "isotope": "93Nb", "quadrupole_coupling_size_MHz": 75.6, "highest_NQR_line_MHz": 12.6}, "Nb3": {"Vzz_1e21_V_per_m2": -8.63, "asymmetry": 0.78, "isotope": "93Nb", "quadrupole_coupling_size_MHz": 66.8, "highest_NQR_line_MHz": 10.6}, "Nb4": {"Vzz_1e21_V_per_m2": null}, "Nb5": {"Vzz_1e21_V_per_m2": -1.36, "asymmetry": 0.57, "isotope": "93Nb", "quadrupole_coupling_size_MHz": 10.5, "highest_NQR_line_MHz": 1.7}, "Fe": {"Vzz_1e21_V_per_m2": -0.06, "asymmetry": 0.0}, "Pt": {"Vzz_1e21_V_per_m2": 1.85, "asymmetry": 0.0, "Vzz_axis": "along c"}}}, "ground_state": {"method": "r²SCAN", "program": "dft", "energy_above_hull_meV_per_atom": 29, "magnetic_order": "ferromagnetic"}, "notes_on_the_results": {"notes": ["In 10²¹ V/m², Vzz comes out as −0.36 (asymmetry 0.39) at Nb4. That isn't given as a value, since it changes much with the k-points.", "At Pt, a coarser mesh of k-points changes the gradient by 6%.", "By Löwdin's projections in the DFT code, Pt's d orbitals hold 8.75 electrons, and dxy + dx²−y² − (dxz + dyz)/2 − dz² is 0.00, with z along the axis of Vzz. These counts move charge from anions to cations, so they compare only between sites with like neighbours, and to about 0.03 electron. A positive imbalance makes Vzz more positive, but uneven p orbitals, which aren't counted, often outweigh it.", "The gradient at Pt is what is left of large parts that cancel.", "At Nb1, Nb2, Nb3, Nb5 and Fe, a coarser mesh of k-points may change the gradient by up to a quarter, or by 0.04 × 10²¹ V/m² where it is small."]}, "run_times": {"this_property": ["r²SCAN single point with electric field gradients (16 atoms, 686 k-points, spin-polarised): 64 s on 16 vCPUs (Intel Xeon).", "r²SCAN single point with electric field gradients on a coarser k-mesh as a check (16 atoms, 320 k-points, spin-polarised): 93 s on 4 vCPUs (Intel Xeon).", "r²SCAN single point (16 atoms, 768 k-points, spin-polarised): 95 s on 16 vCPUs (AMD EPYC).", "Together these used 49 vCPU-minutes."]}}